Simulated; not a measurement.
{"formula": "Ta4Mo3", "space_group": "R-3m", "property": "relaxed structure and formation energy", "method": {"name": "r²SCAN", "program": "dft", "known_error": "On alloys and other crystals with few anions or none in our tests, it missed measured formation enthalpies by 0.05 eV per atom and volumes by 1.5% on average. Its competing phases and elements may have used any of our builds. Put on one zero, their energies agreed within 0.13 meV per atom in nine of ten, but about one magnetic run in fifty ended in another state."}, "notes": ["A learned potential took the relaxation's first steps, and DFT finished it. No distortion of lower symmetry was looked for, except any that an order of spins or orbitals brings, so the crystal may be unstable against one.", "The values with spin–orbit coupling rest on a further run, with no atom moved. All the others leave it out.", "The hull is built from a list of measured and predicted phases of these elements, in the same method. Most of those were relaxed by a learned potential and then loosely by DFT, which in a few left the potential's cell as it was.", "In our tests the cohesive energies of 22 transition metals missed by 0.4 eV per atom on average, and a compound carries its elements' errors in proportion.", "The states at the Fermi level are averaged over about 0.1 eV.", "A label such as Ta1 counts that element's sites, in the structure's order.", "The formation energy is relative to bcc Ta and bcc Mo."], "values": {"formation_energy_eV_per_atom": -0.187, "energy_above_hull_meV_per_atom": 0, "cohesive_energy_eV_per_atom": 7.15, "band_gap_eV": 0.0, "states_at_fermi_level_per_eV_per_atom": 0.71, "unenhanced_sommerfeld_coefficient_mJ_per_K2_per_mol_of_atoms": 1.67, "density_g_per_cm3": 14.25, "volume_Å3_per_atom": 16.84, "magnetic_order": "none", "formation_energy_with_spin_orbit_eV_per_atom": -0.193, "band_gap_with_spin_orbit_eV": 0.0, "states_at_fermi_level_with_spin_orbit_per_eV_per_atom": 0.69, "dimensions_of_bonding": 3, "is_polar": false, "nearest_neighbours_Å": {"Mo–Mo": 2.72, "Ta–Mo": 2.72}, "neighbours": {"Ta1": "7 Mo (1 at 2.72, 3 at 2.75 and 3 at 3.25 Å) and 7 Ta (3 at 2.86, 1 at 2.94 and 3 at 3.20 Å)", "Ta2": "7 Mo (3 at 2.78, 3 at 2.82 and 1 at 2.83 Å) and 7 Ta (1 at 2.94, 3 at 3.19 and 3 at 3.20 Å)", "Mo1": "8 Ta (2 at 2.72 and 6 at 2.78 Å) and 6 Mo at 3.26 Å", "Mo2": "4 Mo (1 at 2.72 and 3 at 3.26 Å) and 10 Ta (7 at 2.75 to 2.83 and 3 at 3.25 Å)"}, "lowest_mixture_of_other_formulas": [{"formula": "Ta3Mo2", "space_group": "R-3m", "share_of_atoms": 0.714, "formation_energy_eV_per_atom": -0.177, "structure_is_from": "Alexandria"}, {"formula": "TaMo", "space_group": "Pm-3m", "share_of_atoms": 0.286, "formation_energy_eV_per_atom": -0.199, "structure_is_from": "OQMD"}], "energy_above_that_mixture_meV_per_atom": -4}, "structure": {"cell": {"a": 4.551, "c": 19.71}, "sites": [["Ta", "6c", 0, 0, 0.1382], ["Ta", "6c", 0, 0, 0.2873], ["Mo", "3a", 0, 0, 0], ["Mo", "6c", 0, 0, 0.431]], "relaxed_in": "r²SCAN", "before_relaxation": {"source": "a calculated one from the Alexandria database", "space_group": "R-3m", "cell": {"a": 4.571, "c": 19.813}, "sites": [["Ta", "6c", 0, 0, 0.1385], ["Ta", "6c", 0, 0, 0.2874], ["Mo", "3a", 0, 0, 0], ["Mo", "6c", 0, 0, 0.4308]]}}, "notes_on_the_results": {"notes": ["Another structure of this formula, one from Alexandria in space group C2/m, lies 6 meV per atom above the crystal.", "No lower state came from starting with parallel or opposed spins."]}, "run_times": {"relaxation_and_ground_state": ["The learned potential PET-MAD, first guess at the structure, which DFT may not use (7 atoms): 14 s on 4 vCPUs (AMD EPYC).", "r²SCAN single point, 11 runs: from 6 s (7 atoms, 320 k-points, light settings) to 37 s (7 atoms, 320 k-points, spin-polarised, light settings) on 4 vCPUs (Intel Xeon), summing to 3.1 min.", "r²SCAN single point (14 atoms, 160 k-points, spin-polarised, light settings): 26 s on 16 vCPUs (Intel Xeon).", "r²SCAN relaxation (7 atoms, 320 k-points, 5 steps): 13 s on 4 vCPUs (Intel Xeon).", "r²SCAN single point with band energies (7 atoms, 392 k-points, bands at 213 k-points): 46 s on 4 vCPUs (Intel Xeon).", "r²SCAN single point with density of states (7 atoms, 196 k-points, 1,568-point k-mesh for the density of states): 14 s on 4 vCPUs (Intel Xeon).", "r²SCAN+SOC single point with density of states (7 atoms, 196 k-points, 1,568-point k-mesh for the density of states): 18 s on 16 vCPUs (Intel Xeon).", "Together these used 30 vCPU-minutes."]}}